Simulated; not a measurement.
{"formula": "NiB4O7", "space_group": "Cmcm", "property": "Bader charges", "method": {"name": "r²SCAN+U (U = 2.4 eV on Ni), with Bader's analysis of the density", "program": "our DFT code", "known_error": "In our tests on over 100 crystals, our DFT code's and VASP's mean charges of an element differed by 0.01 e in the median, and by about 0.3 e at most, in perchlorates, where our DFT code's match a calculation with all the electrons."}, "notes": ["A Bader charge is not an oxidation state: in a salt it's usually smaller, and in an alloy it also counts how the atoms share the space.", "Our own script averages the atoms' charges, and gives any maximum of the density on a bond between two like atoms of a non-metal or metalloid to those atoms.", "The remaining notes are on the crystal's structure and ground state.", "In our tests on oxides of divalent Mn or Ni, the gap in r²SCAN with a U was mostly too narrow, by up to 1.8 eV.", "r²SCAN+U can choose the wrong magnetic order, or give one to a crystal that really has none."], "caution": "The crystal's structure or ground state is in some doubt; see the notes after the results.", "values": {"mean_charges_e": {"Ni": 1.41, "B": 2.44, "O": -1.59}, "mean_basin_volumes_Å3": {"Ni": 9.3, "B": 1.2, "O": 10.8}}, "structure": {"cell": {"a": 10.855, "b": 6.361, "c": 5.181}, "sites": [["Ni", "4c", 0, 0.243, 0.25], ["B", "8e", 0.2017, 0, 0], ["B", "8g", 0.1159, 0.6846, 0.25], ["O", "4c", 0, 0.5675, 0.25], ["O", "8g", 0.2221, 0.5227, 0.25], ["O", "16h", 0.1266, 0.1859, 0.5229]], "relaxed_in": "r²SCAN+U (U = 2.4 eV on Ni)", "starting_structure": "a calculated one from the Materials Project"}, "ground_state": {"method": "r²SCAN+U", "program": "our DFT code", "energy_above_hull_meV_per_atom": 5, "magnetic_order": "antiferromagnetic"}, "notes_on_the_results": {"notes": ["The remaining notes are on the crystal's structure and ground state.", "The crystal lies 5 meV per atom above another structure of this formula, one from OQMD in space group P6_522."]}, "run_times": {"this_property": ["Our DFT code, r²SCAN+U single point with Bader charges (48 atoms, 144 k-points, spin-polarised): 3.0 min on 16 vCPUs (AMD EPYC)."]}}